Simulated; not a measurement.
{"defect": "a vacancy of O", "place": "0.8 Å into the Si from interface 1, Si(001) under SiO₂", "stack": "SiO₂ on Si(001) (model 2)", "series": ["the O vacancy in a stack of SiO₂ on Si(001) (model 2), by its depth at interface 1, Si(001) under SiO₂"], "model": "The clean cell has 257 atoms and is 12.2 × 12.2 Å in the plane. It repeats 18 Å of Si and 12 Å of amorphous SiO₂, with no vacuum. In the plane the Si has r²SCAN's lattice constant (a = 5.444 Å). The film is one small, fully bonded network of about 2.2 g/cm³, which stands in for the glass. The channel's atoms with one, two and three bonds to O number 5, 4 and 3 at interface 1, and 3, 4 and 5 at interface 2. The cell is one of 48 networks that were annealed by switching bonds under a model of springs, with six H atoms on chosen sorts of site. The learned potential PET-MAD relaxed the lowest, and r²SCAN chose among eight for a low energy, a clean gap, a small field in the channel and a usual density. The cell was aged until 47 anneals and pushes with PET-MAD proposed nothing that r²SCAN put 0.01 eV lower. r²SCAN then relaxed its atoms and its period. A real interface has many local structures, and this is only one.", "method": "Plane-wave PAW DFT in our DFT code, with waves that fade out about a cutoff of 510 eV and end at 561, the one k-point (¼, ¼, ¼) and 0.01 eV of Gaussian smearing. The meta-GGA r²SCAN and the screened hybrid HSE06 each relaxed all the atoms, at a fixed lattice. The learned potential PET-MAD, which knows no charge, relaxed 46 starts near this site and proposed 12 forms. Rough neutral single points, and then the relaxed states' orbitals, suggested which charges could be stable with the Fermi level between about -1.6 and 2.7 eV on HSE06's scale below. No charge past ±4 was tried, nor past ±2 in a cell that differs from the clean one only by an O atom or an added H. r²SCAN relaxed the likeliest forms, and some that were built by rule, with the charge +2, +1, 0, −1 or −2. In each charge that it held, it also relaxed any new form among the lowest two that another learned potential found from those forms and 32 or more distortions. That search had two rounds, whose starts and forms are counted together, repeats included. The second had more and other distortions, and handed up to twice as many forms to r²SCAN. HSE06 relaxed the lowest of them and further starts, with the charge 0. Each charge's lowest state was then solved again, in every functional, with a free spin and a search for lower electronic states. A charge counts only if it stays at the defect. Its periodic images are removed by this study's own solution of Komsa and Pasquarello's model, with a Gaussian charge and a fitted dipole between layers of calculated permittivity, lined up at the far atoms. As a check, HSE06 relaxed each state again in a cell of twice the area, without that search. A layer's band edges are calculated apart, in the same functional on a k-mesh, and lined up by the potential at its inner atoms. They are the bulk material's, and lack a thin layer's confinement, though a monolayer's are those of the lone sheet. A crystal's have r²SCAN's shift from spin–orbit coupling, which nothing else has, and a glass's lie in the tails of its bands. No energy has vibrations or temperature.", "known_errors": "Against 10 measured levels of dangling bonds at Si and SiC under SiO₂, HSE06 was 0.58 eV off on average (28% of the gap). That failed our check, as it did no better between like cases than predicting no change. On Si its +1/0 levels were on average 0.31 eV too low (28%), and its 0/−1 levels 0.13 eV too high (12%). On SiC those of a C adatom over a second-layer C, which may not be the measured centre, were 2.01 eV too high (62%). Against 46 measured levels of main-group defects in bulk crystals, placed in the middle of such stacks' channels, HSE06 gave a value for 43, and was 0.13 eV off on average (7% of the gap). That missed our marks, but beat predicting no change between like cases. Against 24 measured levels of transition metals placed likewise, HSE06 was 0.18 eV off on average (13% of the gap). That passed our check. Against 9 measured levels in insulators, which are less surely assigned, HSE06 gave a value for 7, and was 0.54 eV off on average (8% of the insulator's calculated gap), mostly too low. That missed our marks, but beat predicting no change between like cases. Against 36 measured valence offsets at insulators, HSE06 was 0.73 eV off on average (36% of their size), mostly too low. That missed our marks, but beat predicting no change between like cases. HSE06's isotropic hyperfine couplings were a median of 22% from 9 measured ones. That missed our marks, but beat predicting no change between like cases. This stack's HSE06 barrier for holes from Si into amorphous SiO₂, as a mean over its interfaces, is 0.73 eV (16%) under the median of 4 laboratories' measurements. This stack's HSE06 barrier for electrons from the valence edge of Si into amorphous SiO₂, as a mean over its interfaces, is 0.51 eV (12%) under the median of 2 laboratories' measurements. A 4×4 k-mesh moved r²SCAN's formation energies of seven defects by up to 0.03 eV (about 1%) in a stack on Si that is 12 Å wide, and a Si vacancy's by 0.18 eV (about 5%) in one of 11 Å. The search for forms had one round unless the method says two, and it can miss a lower one, above all in a glass. After one round, a harder search put some charge over 0.1 eV lower in r²SCAN in 18 of 70 random defects, by 0.55 eV on average (19% of those formation energies) and up to 1.3. After two, a third round did so in 8 of 50 others, by 0.47 eV on average (23% of those formation energies) and up to 1.0. A state with fewer than two unpaired electrons had our DFT code's light search for lower electronic states, and its standard one lowered none of 180 such states. In 139 defects, VASP's r²SCAN levels on the same structures differed by 0.02 eV on average (0.8% of the first layer's HSE06 gap).", "notes": ["Other charges were tried only in r²SCAN, which gave none that HSE06 took up. This cell can't show a shallow level."], "conventions": "Edges, levels and orbitals count from each functional's own valence edge of Si, where that layer comes nearest to the defect. A formation energy has the Fermi level there, and exchanges atoms with O₂ molecules. Atoms keep their numbers in the clean stack. The near atoms' places count from the defect's centre, with z across the layers. Each is at its periodic image nearest that, so a bond may cross the cell's edge. An IAO charge is an atom's charge in our DFT code's intrinsic atomic orbitals.", "the_site_in_the_clean_stack_in_HSE06": {"atoms": [{"atom": "O238", "bonds_angstrom": ["Si 1.634", "Si 1.649"], "bond_angles_degrees": [140.9], "iao_charge": -0.89}], "distances_between_its_neighbours_angstrom": [3.09]}, "band_edges_eV": {"HSE06": {"Si": {"valence": 0.0, "conduction": 1.13}, "amorphous SiO₂": {"valence": -3.76, "conduction": 3.71}}, "HISS": {"Si": {"valence": 0.0, "conduction": 1.41}, "amorphous SiO₂": {"valence": -4.24, "conduction": 4.3}}, "TASK": {"Si": {"valence": 0.0, "conduction": 1.0}, "amorphous SiO₂": {"valence": -3.48, "conduction": 5.02}}, "r²SCAN": {"Si": {"valence": 0.0, "conduction": 0.76}, "amorphous SiO₂": {"valence": -3.16, "conduction": 3.2}}, "G₀W₀ from HSE06, in the bulk crystal, on HSE06's scale, with no like correction to the defect's levels": {"known_error": "G₀W₀'s edges aren't shown to be better than the hybrids'. It has no vertex terms or vibrations, its gap of Si is 1.41 eV, or 26% over the 1.12 measured at room temperature, and a start from r²SCAN made seven crystals' gaps 6 to 15% narrower.", "Si": {"valence": -0.55, "conduction": 0.86}}}, "lowest held charges as the Fermi level rises through the gap of Si": {"HSE06": ["0"], "HISS": ["0"], "TASK": ["0"], "r²SCAN": ["0"]}, "charge_states": [{"charge": "0", "formation_energy_eV": {"HSE06": 3.88, "HISS": 4.21, "r²SCAN": 4.07}, "in_HSE06": {"net_spin_moment_mu_B": 0, "atoms": [{"atom": "Si5", "bonds_angstrom": {"O226": 1.641, "Si111": 2.443, "Si128": 2.445, "Si120": 2.478}, "bond_angles_degrees": [98.3, 110.1, 110.7, 111.8, 112.5, 112.8], "iao_charge": 0.57, "iao_charge_in_the_clean_stack": 1.03}, {"atom": "Si128", "bonds_angstrom": {"Si131": 2.334, "Si119": 2.346, "Si114": 2.385, "Si5": 2.445}, "bond_angles_degrees": [94.9, 98.4, 105.4, 108.9, 113.0, 136.3], "iao_charge": -0.15, "iao_charge_in_the_clean_stack": 0.49}], "distances_across_the_defect_angstrom": {"Si5–Si128": 2.45}, "new_bonds_angstrom": {"Si5–Si128": 2.45}, "largest_move_of_a_host_atom_angstrom": {"within 5 Å": 0.74, "beyond": 0.49}, "included_correction_for_periodic_images_eV": 0.0, "near_atoms_angstrom": {"Si128": [0.54, -1.04, -0.67], "Si5": [-0.55, 1.15, -0.54], "O226": [-0.74, 1.59, 1.03], "Si131": [1.42, -2.58, 0.85], "Si119": [-1.15, -2.19, -1.82], "Si111": [1.2, 2.48, -1.61], "Si114": [2.55, -0.82, -1.93], "Si120": [-2.69, 1.23, -1.78], "O191": [0.52, -2.78, 2.18], "Si153": [-1.68, 2.64, 1.81], "Si109": [-1.87, -0.44, -3.21], "O221": [2.87, -2.06, 1.36], "Si102": [1.86, 0.93, -3.26], "O183": [-2.97, -2.53, 1.04], "Si127": [3.27, 2.38, -0.33], "O202": [1.56, 1.98, 3.36], "O215": [-3.22, 2.13, 1.75]}}, "change of HSE06's formation energy in a cell of twice the area, eV": -0.03}], "to_add_to_HSE06's_formation_energies_eV": {"with O from amorphous SiO₂ that is in equilibrium with the element Si": -4.29}, "charges_tried_and_not_held": {"r²SCAN": {"+2": "a hole lay in the stack's own filled states, wholly or in part", "+1": "a hole lay in the stack's own filled states, wholly or in part", "−1": "an electron lay in the stack's own empty states, wholly or in part", "−2": "an electron lay in the stack's own empty states, wholly or in part"}}, "agreement_of_the_functionals": {"formation_energies_of_one_sign": "1 of 1"}, "run_times": ["r²SCAN relaxation in our DFT code, 13 runs (256 to 257 atoms): 65 to 368 s each on 16 vCPUs (AMD EPYC).", "search of the defect's forms with the learned potential PET-MAD, 2 runs (256 atoms): 298 to 521 s each on 16 vCPUs (AMD EPYC).", "r²SCAN single point with a search for lower states in our DFT code, 2 runs (256 to 257 atoms): 113 to 127 s each on 16 vCPUs (AMD EPYC).", "r²SCAN rough single points on the proposed forms in our DFT code, 2 runs (256 atoms): 35 to 63 s each on 16 vCPUs (AMD EPYC).", "relaxations with a learned potential, and not DFT, 2 runs (256 atoms): 6 to 7 s each on one shared H100.", "HSE06 relaxation in our DFT code, 2 runs (257 to 513 atoms): 22 to 32 s each on one H200.", "HSE06 single point with a search for lower states in our DFT code (257 atoms): 37 s on one H200.", "HSE06 relaxation in our DFT code (256 atoms): 215 s on 16 vCPUs (AMD EPYC).", "HSE06 single point with a search for lower states in our DFT code (256 atoms): 448 s on 32 vCPUs (AMD EPYC).", "HISS single point with a search for lower states in our DFT code (256 atoms): 455 s on 32 vCPUs (AMD EPYC).", "HISS single point with a search for lower states in our DFT code (257 atoms): 46 s on one H200.", "TASK single point with a search for lower states in our DFT code, 2 runs (256 to 257 atoms): 110 to 122 s each on 16 vCPUs (AMD EPYC).", "HSE06 relaxation in our DFT code (514 atoms): 777 s on 60 vCPUs (Intel Xeon)."]}